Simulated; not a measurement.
{"material": "amorphous SiO₂/largely crystalline HfO₂ with an oxide layer of 75% Gd and 25% Be", "family": "dipole layers between amorphous silica and largely crystalline hafnia", "design": {"dopant": "Be", "codopant": "Gd", "share": 75}, "added_cations_1e14_per_cm2": {"Be": 1.81, "Gd": 5.44}, "method": "Learned potentials made this structure. NEP89 quenched the two films, and PET-MAD relaxed them, and then, with every mass set to 25 u, melted the middle of the stack at 5000 K, held it at 3200 K for 4.5 ps, cooled it to 1400 K in 9 ps and then to 100 K, and relaxed it. r²SCAN in VASP at 420 eV (PAW, Γ point, dipole correction) then relaxed it for up to 12 steps, towards 0.12 eV/Å. Atoms tagged 0 stayed where the potentials put them, and those tagged 2 moved as one body. A threshold shift is the vacuum step of a blank, which is the same stack with a layer of HfO₂, less this stack's. The learned potential is poor for open 4f shells, so it melted Y in place of Gd, and only the DFT relaxation tells the two apart. There Gd is trivalent, with its 4f electrons held in the core, so their levels are left out of the gap. Our DFT code has no PAW file of Eu, Gd or Yb with 4f in the core, so VASP calculated these cells. The undoped ones are our DFT code's.", "check_against_measurements": "This method missed its check: for six elements, differences between mean shifts were 0.32 V off, where 0.25 was allowed and predicting no change gives 0.44. That supports a large change's direction, and not its size. The other quantities are unchecked. No measured shift was compared for Be. Measured with Gd alone, in other stacks: about −0.35 V from a cap of unknown dose, though +0.11 V without the gate's silicon overlayer (Caraveo-Frescas et al., Applied Physics Letters, 2012).", "limits": "There is no silicon channel, gate metal or fixed charge, and the layer was put at the interface by hand. The potentials have no explicit long-range electrostatics. PET-MAD's energies favour large dipoles more than r²SCAN's do, so it probably exaggerates differences between layers. The slab's free faces can set its gap. The melt's height is fixed by an assumed volume for each oxide, which the added thickness mostly repeats.", "note": "This is one small glass. Its step scatters from glass to glass by 0.6 to 1.2 V, depending on the layer, so only the mean of many is a prediction. A state's shares are of its weight inside VASP's PAW spheres, and another division would give other shares.", "zero_of_the_shifts": "The blank only adds HfO₂ to HfO₂, which should shift nothing, yet its vacuum step lies 0.26 ± 0.05 V from that of the stack with no layer, for an unknown cause. So the zero of these shifts is unsure by about that much, and those from the blank were mostly more negative than the measured ones.", "threshold_shift_of_all_cells_V": {"mean": -0.339, "standard_error": 0.062, "cells": 125, "mean_from_the_stack_with_no_layer": -0.072}, "r2SCAN": {"vacuum_step_hafnia_less_silica_eV": -1.352, "slab_gap_eV": 3.918, "highest_filled_state_shares": {"O": 0.95, "Si": 0.0, "Hf": 0.0, "Be": 0.0, "Gd": 0.04}, "lowest_empty_state_shares": {"O": 0.17, "Si": 0.0, "Hf": 0.83, "Be": 0.0, "Gd": 0.0}, "threshold_shift_V": -0.256, "largest_force_left_eV_per_angstrom": 0.104, "dopants": {"Be": {"effective_coordination_number": 2.99, "oxygen_bond_angstrom": 1.534, "share_of_its_oxygens_on_Si": 0.33, "share_of_its_oxygens_on_Hf": 0.5}, "Gd": {"effective_coordination_number": 5.21, "oxygen_bond_angstrom": 2.286, "share_of_its_oxygens_on_Si": 0.46, "share_of_its_oxygens_on_Hf": 0.5}}, "Si_O_Si_bridges": 40, "oxygens_on_one_Si": 16, "O_O_bonds": 0}, "structure_from_the_learned_potentials": {"cell_angstrom": [10.5, 10.5, 29.0], "elements": "O O O Si O Si O Si O O O Si Si O Si O Si O O Si O O O Si Si O O O Si Si O Si O Si O Si O Si O Si O O Si O Si O O O O Si O O O O O O O O O O Si O Si O Si O O O O O Si O Hf Hf O Hf O O O O O O Hf O Hf Hf O Hf O Hf O O O O O Hf Hf Hf O O Hf O Hf O O O O Hf Hf O O O Hf O O O Hf O O Hf O O O Hf O O O O O O Hf O Hf O O O Hf O O Hf O O Hf O Be O O O Be Gd O O O Gd O O Gd O Gd O Gd O Gd", "tags": "1110100110100011111010010000001110010101011001001011010100111100100011102221121221221211112211121112121211212121221211222122212121112122121212211111111111111111111", "positions_angstrom": [[2.55, 5.769, 10.054], [3.28, 1.777, 11.434], [4.485, 0.09, 9.862], [3.048, 6.274, 8.589], [6.026, 6.327, 10.293], [3.704, 4.766, 6.124], [3.866, 1.414, 7.634], [3.29, 0.239, 11.0], [8.957, 7.563, 10.869], [5.513, 8.206, 5.509], [7.385, 5.559, 17.338], [8.765, 9.824, 6.442], [5.03, 0.634, 8.451], [2.208, 0.648, 5.685], [9.436, 6.455, 11.907], [2.445, 1.0, 14.139], [5.803, 7.48, 9.138], [6.952, 8.634, 9.588], [8.777, 1.82, 9.885], [8.962, 6.721, 6.633], [1.108, 8.801, 14.49], [8.94, 5.704, 7.912], [10.147, 10.12, 5.597], [1.085, 7.432, 13.61], [7.987, 1.631, 8.428], [7.657, 6.452, 5.662], [0.04, 3.918, 9.07], [5.44, 9.821, 7.559], [5.764, 9.775, 5.952], [8.961, 4.293, 8.709], [10.024, 7.076, 13.29], [3.677, 10.463, 13.891], [0.704, 1.392, 9.062], [3.611, 1.467, 6.034], [2.461, 5.691, 5.521], [6.057, 6.576, 17.29], [8.666, 0.412, 7.631], [10.24, 9.625, 15.014], [1.766, 6.825, 7.768], [0.755, 10.266, 9.215], [6.324, 6.992, 7.706], [7.902, 4.468, 9.938], [1.791, 5.821, 11.458], [6.371, 1.542, 8.501], [6.106, 6.777, 6.101], [8.08, 10.072, 11.486], [8.414, 3.063, 7.779], [5.112, 5.533, 5.698], [1.933, 10.046, 10.32], [1.471, 6.856, 6.158], [3.615, 9.849, 12.365], [9.823, 9.585, 9.658], [4.819, 0.511, 5.357], [1.859, 7.308, 12.189], [8.879, 8.308, 7.038], [5.95, 4.227, 11.95], [3.632, 4.993, 7.744], [3.628, 3.132, 5.711], [0.037, 2.312, 11.519], [5.368, 2.255, 17.218], [8.41, 8.994, 10.344], [3.856, 9.392, 15.146], [1.202, 9.896, 6.104], [1.726, 8.403, 5.624], [6.877, 5.14, 11.014], [1.096, 9.805, 7.708], [4.09, 7.516, 8.787], [7.354, 10.024, 5.625], [7.929, 2.325, 13.197], [2.449, 4.787, 12.539], [10.388, 2.458, 9.927], [10.402, 6.494, 5.891], [4.064, 9.432, 23.209], [9.32, 9.428, 23.221], [5.21, 0.68, 23.643], [3.7, 5.85, 19.652], [1.831, 6.395, 14.642], [0.284, 2.428, 21.824], [2.459, 9.316, 17.956], [5.536, 5.931, 21.824], [5.206, 4.182, 23.638], [4.146, 3.785, 19.18], [4.06, 5.929, 23.208], [8.066, 2.428, 21.638], [5.739, 2.385, 19.15], [1.401, 0.68, 22.106], [6.889, 4.033, 20.048], [0.552, 9.105, 18.693], [2.561, 5.983, 18.028], [7.664, 5.947, 19.484], [0.287, 9.429, 21.826], [8.061, 5.931, 21.637], [0.176, 0.07, 16.313], [9.447, 4.773, 19.65], [4.075, 1.232, 19.561], [1.396, 7.678, 22.102], [2.348, 2.369, 19.298], [3.614, 9.692, 19.55], [3.943, 7.768, 19.92], [2.77, 0.684, 23.582], [9.134, 1.201, 17.316], [10.463, 7.674, 23.636], [0.54, 5.87, 18.772], [5.206, 7.68, 23.64], [1.655, 0.395, 19.887], [6.711, 0.667, 19.972], [8.024, 0.68, 23.6], [9.019, 6.845, 16.553], [4.061, 2.429, 23.211], [9.243, 10.023, 18.706], [2.809, 5.926, 21.619], [9.156, 8.528, 15.459], [1.397, 4.178, 22.104], [2.815, 9.44, 21.621], [2.562, 3.793, 14.895], [5.541, 9.432, 21.829], [9.03, 2.905, 19.844], [8.028, 5.633, 12.193], [2.766, 4.181, 23.577], [9.318, 2.425, 23.221], [0.281, 5.926, 21.821], [0.563, 7.69, 17.221], [8.021, 7.68, 23.594], [6.652, 4.18, 22.12], [10.463, 4.176, 23.638], [7.869, 2.423, 18.36], [2.814, 2.427, 21.62], [1.584, 4.29, 19.923], [2.767, 7.682, 23.572], [10.459, 2.079, 18.768], [7.173, 9.477, 18.824], [5.222, 9.702, 18.231], [9.315, 5.926, 23.22], [6.992, 7.798, 20.016], [8.02, 4.179, 23.594], [8.07, 9.437, 21.638], [9.046, 1.127, 12.29], [10.467, 0.677, 23.641], [1.058, 7.621, 19.931], [6.656, 0.681, 22.123], [6.97, 7.936, 17.178], [5.54, 2.43, 21.83], [6.651, 7.681, 22.121], [9.85, 0.171, 13.85], [2.231, 5.007, 14.063], [5.302, 3.839, 14.744], [5.563, 6.066, 18.778], [8.743, 5.257, 15.183], [9.546, 4.26, 16.074], [5.465, 0.293, 16.222], [4.962, 0.976, 14.105], [2.474, 2.465, 17.337], [9.686, 2.713, 15.999], [7.231, 4.165, 13.916], [7.475, 0.143, 16.958], [0.163, 5.558, 11.319], [1.314, 2.058, 15.561], [4.776, 6.398, 16.34], [4.112, 3.996, 16.547], [9.194, 7.036, 18.643], [4.029, 2.957, 13.07], [10.337, 5.172, 17.044], [2.755, 7.746, 16.368]]}, "structure_after_r2SCAN": {"cell_angstrom": [10.5, 10.5, 29.0], "elements": "O O O Si O Si O Si O O O Si Si O Si O Si O O Si O O O Si Si O O O Si Si O Si O Si O Si O Si O Si O O Si O Si O O O O Si O O O O O O O O O O Si O Si O Si O O O O O Si O Hf Hf O Hf O O O O O O Hf O Hf Hf O Hf O Hf O O O O O Hf Hf Hf O O Hf O Hf O O O O Hf Hf O O O Hf O O O Hf O O Hf O O O Hf O O O O O O Hf O Hf O O O Hf O O Hf O O Hf O Be O O O Be Gd O O O Gd O O Gd O Gd O Gd O Gd", "tags": "1110100110100011111010010000001110010101011001001011010100111100100011102221121221221211112211121112121211212121221211222122212121112122121212211111111111111111111", "positions_angstrom": [[2.51, 5.779, 10.019], [3.167, 1.823, 11.302], [4.485, 0.098, 9.855], [3.048, 6.274, 8.589], [6.012, 6.349, 10.257], [3.704, 4.766, 6.124], [3.866, 1.414, 7.634], [3.238, 0.273, 10.925], [8.849, 7.541, 10.728], [5.513, 8.206, 5.509], [7.196, 5.774, 17.036], [8.765, 9.824, 6.442], [5.03, 0.634, 8.451], [2.208, 0.648, 5.685], [9.336, 6.494, 11.817], [2.139, 0.965, 14.005], [5.782, 7.505, 9.118], [6.887, 8.691, 9.543], [8.769, 1.815, 9.889], [8.962, 6.721, 6.633], [0.966, 8.917, 14.37], [8.94, 5.704, 7.912], [10.147, 10.12, 5.597], [0.954, 7.555, 13.479], [7.987, 1.631, 8.428], [7.657, 6.452, 5.662], [0.04, 3.918, 9.07], [5.44, 9.821, 7.559], [5.764, 9.775, 5.952], [8.961, 4.293, 8.709], [9.9, 7.215, 13.152], [3.476, 10.594, 13.773], [0.68, 1.39, 9.079], [3.611, 1.467, 6.034], [2.461, 5.691, 5.521], [5.878, 6.806, 17.013], [8.666, 0.412, 7.631], [10.11, 9.762, 14.898], [1.766, 6.825, 7.768], [0.722, 10.261, 9.202], [6.324, 6.992, 7.706], [7.878, 4.454, 9.912], [1.693, 5.916, 11.376], [6.371, 1.542, 8.501], [6.106, 6.777, 6.101], [8.03, 10.066, 11.458], [8.414, 3.063, 7.779], [5.112, 5.533, 5.698], [1.918, 10.018, 10.264], [1.471, 6.856, 6.158], [3.54, 9.908, 12.292], [9.789, 9.596, 9.645], [4.819, 0.511, 5.357], [1.735, 7.424, 12.056], [8.879, 8.308, 7.038], [5.877, 4.229, 11.85], [3.632, 4.993, 7.744], [3.628, 3.132, 5.711], [-0.023, 2.394, 11.536], [5.194, 2.479, 17.061], [8.349, 9.013, 10.293], [3.738, 9.534, 15.008], [1.202, 9.896, 6.104], [1.726, 8.403, 5.624], [6.838, 5.145, 10.956], [1.096, 9.805, 7.708], [4.09, 7.516, 8.787], [7.354, 10.024, 5.625], [7.738, 2.321, 13.066], [2.371, 4.905, 12.441], [10.397, 2.476, 9.94], [10.402, 6.494, 5.891], [3.813, 9.666, 22.928], [9.07, 9.661, 22.94], [4.96, 0.913, 23.362], [3.552, 6.09, 19.438], [1.686, 6.504, 14.496], [0.034, 2.661, 21.543], [2.27, 9.552, 17.741], [5.285, 6.164, 21.542], [4.956, 4.415, 23.357], [3.93, 4.001, 18.999], [3.809, 6.162, 22.927], [7.816, 2.661, 21.357], [5.526, 2.608, 18.978], [1.151, 0.913, 21.825], [6.648, 4.276, 19.793], [0.35, 9.371, 18.414], [2.383, 6.189, 17.86], [7.445, 6.16, 19.22], [0.036, 9.662, 21.544], [7.811, 6.164, 21.356], [-0.006, 0.173, 16.244], [9.214, 4.99, 19.425], [3.866, 1.442, 19.348], [1.146, 7.911, 21.821], [2.141, 2.582, 19.075], [3.412, 9.919, 19.323], [3.768, 7.997, 19.69], [2.52, 0.917, 23.3], [8.922, 1.414, 17.113], [10.213, 7.907, 23.355], [0.338, 6.098, 18.602], [4.955, 7.913, 23.358], [1.419, 0.632, 19.64], [6.488, 0.883, 19.738], [7.774, 0.913, 23.318], [8.877, 7.019, 16.339], [3.81, 2.662, 22.929], [9.033, 10.259, 18.527], [2.559, 6.159, 21.338], [8.977, 8.684, 15.25], [1.147, 4.411, 21.822], [2.564, 9.673, 21.34], [2.426, 3.901, 14.735], [5.291, 9.666, 21.548], [8.87, 3.122, 19.612], [7.96, 5.647, 12.134], [2.516, 4.414, 23.296], [9.068, 2.658, 22.939], [0.031, 6.16, 21.539], [0.355, 7.878, 17.026], [7.77, 7.913, 23.313], [6.401, 4.413, 21.839], [10.213, 4.41, 23.357], [7.681, 2.611, 18.177], [2.563, 2.66, 21.339], [1.314, 4.476, 19.686], [2.517, 7.915, 23.29], [10.263, 2.302, 18.508], [6.998, 9.682, 18.629], [5.039, 9.902, 18.062], [9.065, 6.159, 22.938], [6.768, 7.995, 19.77], [7.77, 4.412, 23.313], [7.82, 9.67, 21.357], [8.927, 1.192, 12.182], [10.217, 0.91, 23.36], [0.832, 7.887, 19.678], [6.405, 0.914, 21.842], [6.79, 8.164, 16.986], [5.29, 2.663, 21.549], [6.4, 7.914, 21.84], [9.752, 0.349, 13.772], [2.119, 5.126, 13.941], [5.193, 4.012, 14.622], [5.363, 6.258, 18.487], [8.706, 5.46, 14.98], [9.446, 4.455, 15.898], [5.271, 0.499, 16.069], [4.685, 1.203, 13.965], [2.319, 2.62, 17.135], [9.433, 2.905, 15.763], [7.179, 4.203, 13.899], [7.305, 0.34, 16.757], [0.077, 5.608, 11.243], [1.12, 2.209, 15.358], [4.593, 6.636, 16.069], [3.927, 4.222, 16.4], [8.98, 7.214, 18.414], [4.007, 3.15, 12.843], [10.203, 5.342, 16.892], [2.599, 7.928, 16.194]]}, "run_times": ["melt and quench of 2 cells with the learned potential PET-MAD, 64 runs (163 atoms): 2,070 to 7,181 s each on 4 vCPUs (AMD EPYC, Intel Xeon).", "r²SCAN relaxation in VASP, 127 runs (163 atoms): 736 to 7,932 s each on 16 vCPUs (AMD EPYC, Intel Xeon).", "HSE06 single point in VASP, 4 runs (163 atoms): 1,262 to 3,246 s each on 16 vCPUs (AMD EPYC)."]}